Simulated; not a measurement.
{"series": "H₂O splitting across Si–CH₃ in amorphous films", "what_changes": "the film", "about": "These values are gathered from the members' own records, and the series may have further members that aren't given here. A pair of members is compared in the methods that have both. The methods disagree on it if two put it in opposite orders, each by more than any stated margin, and it's otherwise too close to tell if one is within that margin. Signs are counted likewise. A percentage is null where the mean size is within the margin. Agreement between methods doesn't show that they're right.", "quantities": [{"quantity": "the lowest top over the free gas, in eV", "methods_and_checks": ["Plane-wave PAW DFT in VASP 6.6.1, at Γ, in periodic amorphous cells with no surface, which a learned potential quenched or annealed and DFT relaxed. The learned potential PET-MAD searched the bonds, and r²SCAN+rVV10 repeated a few. The other methods are single points at its structures. A molecule H–Y splits across a bond M–X, to give M–Y and X–H. It reacts, with no second one to help it, and energies have no zero-point term. A top is a path's highest saddle, and its barrier counts from the lowest minimum found before it, inside the film. A lowest value is among the few bonds that DFT repeated, and a typical one is a mean over about three near the potential's median. Energies over the free gas include the strain of making room in a cell of fixed volume, which a surface would spare, and which can outweigh the bonds' own energies in a dense film or for a large molecule. At a metal, Y usually ends among several cations, of which M is only one and needn't be the nearest, so a film's different bonds can give much the same products. In a silicate X may have no second Si, so that the reaction there cuts no bridge between two Si. These reactions missed our thin check against measurements: the lowest energies of reaction were about 1.1 eV (530%) too low, the measured ones lay between our lowest and typical ones, and one of three orders was wrong. In small molecules all four functionals put such tops about 0.2 eV (15%) under CCSD(T)'s, so their agreement doesn't bound the error. A typical value is also unsure by about 0.2 eV (11 to 27%), from the choice of bonds. In films with a metal, a harder search moved values by up to 0.4 eV (about half their size), and a large molecule's typical ones by far more."], "members": [{"member": "hydrogenated amorphous silicon carbide (SiC:H) with 42% H", "r²SCAN+rVV10": 1.56, "r²SCAN": 1.77, "rev-vdW-DF2": 1.54, "PBE0-D3(BJ)": 1.71}, {"member": "hydrogenated amorphous silicon carbonitride (SiCN:H) with 39% H", "r²SCAN+rVV10": 1.33, "r²SCAN": 1.53, "rev-vdW-DF2": 1.3, "PBE0-D3(BJ)": 1.47}, {"member": "organosilicate glass (SiCOH) with one methyl group to each Si", "r²SCAN+rVV10": 1.48, "r²SCAN": 1.64, "rev-vdW-DF2": 1.46, "PBE0-D3(BJ)": 1.61}, {"member": "organosilicate glass (SiCOH) with one methyl group to three Si", "r²SCAN+rVV10": 1.4, "r²SCAN": 1.6, "rev-vdW-DF2": 1.38, "PBE0-D3(BJ)": 1.54}, {"member": "organosilicate glass (SiCOH) with two methyl groups to three Si", "r²SCAN+rVV10": 1.52, "r²SCAN": 1.73, "rev-vdW-DF2": 1.59, "PBE0-D3(BJ)": 1.69}, {"member": "porous organosilicate glass (SiCOH) with two methyl groups to three Si", "note": "With the gas taken from the path's start, the film relaxes to a form 0.13 eV over its first, so energies over the bare film may be too high by as much, and the barrier off by as much.", "r²SCAN+rVV10": 1.57, "r²SCAN": 1.7, "rev-vdW-DF2": 1.56, "PBE0-D3(BJ)": 1.71}], "agreement": {"margin": 0.1, "all methods": {"on_each_member's_sign": {"agree": 6, "disagree": 0}, "on_each_pair's_order": {"agree": 6, "disagree": 0, "too_close_to_tell": 9}}, "r²SCAN against r²SCAN+rVV10": {"on_each_member's_sign": {"agree": 6, "disagree": 0}, "on_each_pair's_order": {"agree": 6, "disagree": 0, "too_close_to_tell": 9}, "mean_difference": 0.185, "mean_absolute_difference_as_percent_of_the_mean_size": 12.5, "mean_absolute_difference_in_changes_between_members_as_percent_of_their_mean_size": 32.0}, "rev-vdW-DF2 against r²SCAN+rVV10": {"on_each_member's_sign": {"agree": 6, "disagree": 0}, "on_each_pair's_order": {"agree": 7, "disagree": 0, "too_close_to_tell": 8}, "mean_difference": -0.005, "mean_absolute_difference_as_percent_of_the_mean_size": 1.9, "mean_absolute_difference_in_changes_between_members_as_percent_of_their_mean_size": 30.8}, "PBE0-D3(BJ) against r²SCAN+rVV10": {"on_each_member's_sign": {"agree": 6, "disagree": 0}, "on_each_pair's_order": {"agree": 7, "disagree": 0, "too_close_to_tell": 8}, "mean_difference": 0.145, "mean_absolute_difference_as_percent_of_the_mean_size": 9.8, "mean_absolute_difference_in_changes_between_members_as_percent_of_their_mean_size": 13.4}}}, {"quantity": "the barrier at the bond with the lowest top, in eV", "methods_and_checks": ["Plane-wave PAW DFT in VASP 6.6.1, at Γ, in periodic amorphous cells with no surface, which a learned potential quenched or annealed and DFT relaxed. The learned potential PET-MAD searched the bonds, and r²SCAN+rVV10 repeated a few. The other methods are single points at its structures. A molecule H–Y splits across a bond M–X, to give M–Y and X–H. It reacts, with no second one to help it, and energies have no zero-point term. A top is a path's highest saddle, and its barrier counts from the lowest minimum found before it, inside the film. A lowest value is among the few bonds that DFT repeated, and a typical one is a mean over about three near the potential's median. Energies over the free gas include the strain of making room in a cell of fixed volume, which a surface would spare, and which can outweigh the bonds' own energies in a dense film or for a large molecule. At a metal, Y usually ends among several cations, of which M is only one and needn't be the nearest, so a film's different bonds can give much the same products. In a silicate X may have no second Si, so that the reaction there cuts no bridge between two Si. These reactions missed our thin check against measurements: the lowest energies of reaction were about 1.1 eV (530%) too low, the measured ones lay between our lowest and typical ones, and one of three orders was wrong. In small molecules all four functionals put such tops about 0.2 eV (15%) under CCSD(T)'s, so their agreement doesn't bound the error. A typical value is also unsure by about 0.2 eV (11 to 27%), from the choice of bonds. In films with a metal, a harder search moved values by up to 0.4 eV (about half their size), and a large molecule's typical ones by far more."], "members": [{"member": "hydrogenated amorphous silicon carbide (SiC:H) with 42% H", "r²SCAN+rVV10": 1.84, "r²SCAN": 1.86, "rev-vdW-DF2": 1.71, "PBE0-D3(BJ)": 1.94}, {"member": "hydrogenated amorphous silicon carbonitride (SiCN:H) with 39% H", "r²SCAN+rVV10": 1.91, "r²SCAN": 1.93, "rev-vdW-DF2": 1.82, "PBE0-D3(BJ)": 2.0}, {"member": "organosilicate glass (SiCOH) with one methyl group to each Si", "r²SCAN+rVV10": 1.92, "r²SCAN": 1.92, "rev-vdW-DF2": 1.83, "PBE0-D3(BJ)": 1.97}, {"member": "organosilicate glass (SiCOH) with one methyl group to three Si", "r²SCAN+rVV10": 1.81, "r²SCAN": 1.88, "rev-vdW-DF2": 1.76, "PBE0-D3(BJ)": 1.93}, {"member": "organosilicate glass (SiCOH) with two methyl groups to three Si", "r²SCAN+rVV10": 1.97, "r²SCAN": 1.99, "rev-vdW-DF2": 1.93, "PBE0-D3(BJ)": 2.03}, {"member": "porous organosilicate glass (SiCOH) with two methyl groups to three Si", "note": "With the gas taken from the path's start, the film relaxes to a form 0.13 eV over its first, so energies over the bare film may be too high by as much, and the barrier off by as much.", "r²SCAN+rVV10": 1.94, "r²SCAN": 1.95, "rev-vdW-DF2": 1.83, "PBE0-D3(BJ)": 2.0}], "agreement": {"margin": 0.1, "all methods": {"on_each_member's_sign": {"agree": 6, "disagree": 0}, "on_each_pair's_order": {"agree": 0, "disagree": 0, "too_close_to_tell": 15}}, "r²SCAN against r²SCAN+rVV10": {"on_each_member's_sign": {"agree": 6, "disagree": 0}, "on_each_pair's_order": {"agree": 2, "disagree": 0, "too_close_to_tell": 13}, "mean_difference": 0.0233, "mean_absolute_difference_as_percent_of_the_mean_size": 1.2, "mean_absolute_difference_in_changes_between_members_as_percent_of_their_mean_size": null}, "rev-vdW-DF2 against r²SCAN+rVV10": {"on_each_member's_sign": {"agree": 6, "disagree": 0}, "on_each_pair's_order": {"agree": 2, "disagree": 0, "too_close_to_tell": 13}, "mean_difference": -0.085, "mean_absolute_difference_as_percent_of_the_mean_size": 4.5, "mean_absolute_difference_in_changes_between_members_as_percent_of_their_mean_size": null}, "PBE0-D3(BJ) against r²SCAN+rVV10": {"on_each_member's_sign": {"agree": 6, "disagree": 0}, "on_each_pair's_order": {"agree": 0, "disagree": 0, "too_close_to_tell": 15}, "mean_difference": 0.08, "mean_absolute_difference_as_percent_of_the_mean_size": 4.2, "mean_absolute_difference_in_changes_between_members_as_percent_of_their_mean_size": null}}}, {"quantity": "the lowest energy of reaction, in eV", "methods_and_checks": ["Plane-wave PAW DFT in VASP 6.6.1, at Γ, in periodic amorphous cells with no surface, which a learned potential quenched or annealed and DFT relaxed. The learned potential PET-MAD searched the bonds, and r²SCAN+rVV10 repeated a few. The other methods are single points at its structures. A molecule H–Y splits across a bond M–X, to give M–Y and X–H. It reacts, with no second one to help it, and energies have no zero-point term. A top is a path's highest saddle, and its barrier counts from the lowest minimum found before it, inside the film. A lowest value is among the few bonds that DFT repeated, and a typical one is a mean over about three near the potential's median. Energies over the free gas include the strain of making room in a cell of fixed volume, which a surface would spare, and which can outweigh the bonds' own energies in a dense film or for a large molecule. At a metal, Y usually ends among several cations, of which M is only one and needn't be the nearest, so a film's different bonds can give much the same products. In a silicate X may have no second Si, so that the reaction there cuts no bridge between two Si. These reactions missed our thin check against measurements: the lowest energies of reaction were about 1.1 eV (530%) too low, the measured ones lay between our lowest and typical ones, and one of three orders was wrong. In small molecules all four functionals put such tops about 0.2 eV (15%) under CCSD(T)'s, so their agreement doesn't bound the error. A typical value is also unsure by about 0.2 eV (11 to 27%), from the choice of bonds. In films with a metal, a harder search moved values by up to 0.4 eV (about half their size), and a large molecule's typical ones by far more."], "members": [{"member": "hydrogenated amorphous silicon carbide (SiC:H) with 42% H", "r²SCAN+rVV10": -1.37, "r²SCAN": -1.47, "rev-vdW-DF2": -1.29, "PBE0-D3(BJ)": -1.19}, {"member": "hydrogenated amorphous silicon carbonitride (SiCN:H) with 39% H", "r²SCAN+rVV10": -1.75, "r²SCAN": -1.85, "rev-vdW-DF2": -1.67, "PBE0-D3(BJ)": -1.56}, {"member": "organosilicate glass (SiCOH) with one methyl group to each Si", "r²SCAN+rVV10": -1.42, "r²SCAN": -1.49, "rev-vdW-DF2": -1.3, "PBE0-D3(BJ)": -1.28}, {"member": "organosilicate glass (SiCOH) with one methyl group to three Si", "r²SCAN+rVV10": -1.43, "r²SCAN": -1.52, "rev-vdW-DF2": -1.35, "PBE0-D3(BJ)": -1.3}, {"member": "organosilicate glass (SiCOH) with two methyl groups to three Si", "r²SCAN+rVV10": -1.35, "r²SCAN": -1.44, "rev-vdW-DF2": -1.24, "PBE0-D3(BJ)": -1.23}, {"member": "porous organosilicate glass (SiCOH) with two methyl groups to three Si", "r²SCAN+rVV10": -1.29, "r²SCAN": -1.36, "rev-vdW-DF2": -1.17, "PBE0-D3(BJ)": -1.17}], "agreement": {"margin": 0.1, "all methods": {"on_each_member's_sign": {"agree": 6, "disagree": 0}, "on_each_pair's_order": {"agree": 7, "disagree": 0, "too_close_to_tell": 8}}, "r²SCAN against r²SCAN+rVV10": {"on_each_member's_sign": {"agree": 6, "disagree": 0}, "on_each_pair's_order": {"agree": 7, "disagree": 0, "too_close_to_tell": 8}, "mean_difference": -0.0867, "mean_absolute_difference_as_percent_of_the_mean_size": 6.0, "mean_absolute_difference_in_changes_between_members_as_percent_of_their_mean_size": 9.3}, "rev-vdW-DF2 against r²SCAN+rVV10": {"on_each_member's_sign": {"agree": 6, "disagree": 0}, "on_each_pair's_order": {"agree": 7, "disagree": 0, "too_close_to_tell": 8}, "mean_difference": 0.0983, "mean_absolute_difference_as_percent_of_the_mean_size": 6.9, "mean_absolute_difference_in_changes_between_members_as_percent_of_their_mean_size": 13.5}, "PBE0-D3(BJ) against r²SCAN+rVV10": {"on_each_member's_sign": {"agree": 6, "disagree": 0}, "on_each_pair's_order": {"agree": 7, "disagree": 0, "too_close_to_tell": 8}, "mean_difference": 0.147, "mean_absolute_difference_as_percent_of_the_mean_size": 10.2, "mean_absolute_difference_in_changes_between_members_as_percent_of_their_mean_size": 20.8}}}, {"quantity": "a typical top over the free gas, in eV", "methods_and_checks": ["Plane-wave PAW DFT in VASP 6.6.1, at Γ, in periodic amorphous cells with no surface, which a learned potential quenched or annealed and DFT relaxed. The learned potential PET-MAD searched the bonds, and r²SCAN+rVV10 repeated a few. The other methods are single points at its structures. A molecule H–Y splits across a bond M–X, to give M–Y and X–H. It reacts, with no second one to help it, and energies have no zero-point term. A top is a path's highest saddle, and its barrier counts from the lowest minimum found before it, inside the film. A lowest value is among the few bonds that DFT repeated, and a typical one is a mean over about three near the potential's median. Energies over the free gas include the strain of making room in a cell of fixed volume, which a surface would spare, and which can outweigh the bonds' own energies in a dense film or for a large molecule. At a metal, Y usually ends among several cations, of which M is only one and needn't be the nearest, so a film's different bonds can give much the same products. In a silicate X may have no second Si, so that the reaction there cuts no bridge between two Si. These reactions missed our thin check against measurements: the lowest energies of reaction were about 1.1 eV (530%) too low, the measured ones lay between our lowest and typical ones, and one of three orders was wrong. In small molecules all four functionals put such tops about 0.2 eV (15%) under CCSD(T)'s, so their agreement doesn't bound the error. A typical value is also unsure by about 0.2 eV (11 to 27%), from the choice of bonds. In films with a metal, a harder search moved values by up to 0.4 eV (about half their size), and a large molecule's typical ones by far more."], "members": [{"member": "hydrogenated amorphous silicon carbide (SiC:H) with 42% H", "note": "It's over 3 bonds.", "r²SCAN+rVV10": 2.16, "r²SCAN": 2.38, "rev-vdW-DF2": 2.17, "PBE0-D3(BJ)": 2.27}, {"member": "hydrogenated amorphous silicon carbonitride (SiCN:H) with 39% H", "note": "It's over 3 bonds.", "r²SCAN+rVV10": 1.78, "r²SCAN": 1.98, "rev-vdW-DF2": 1.75, "PBE0-D3(BJ)": 1.92}, {"member": "organosilicate glass (SiCOH) with one methyl group to each Si", "note": "It's over 3 bonds.", "r²SCAN+rVV10": 1.78, "r²SCAN": 1.96, "rev-vdW-DF2": 1.79, "PBE0-D3(BJ)": 1.94}, {"member": "organosilicate glass (SiCOH) with one methyl group to three Si", "note": "It's over 3 bonds.", "r²SCAN+rVV10": 1.71, "r²SCAN": 1.88, "rev-vdW-DF2": 1.74, "PBE0-D3(BJ)": 1.86}, {"member": "organosilicate glass (SiCOH) with two methyl groups to three Si", "note": "It's over 3 bonds.", "r²SCAN+rVV10": 1.72, "r²SCAN": 1.91, "rev-vdW-DF2": 1.75, "PBE0-D3(BJ)": 1.88}, {"member": "porous organosilicate glass (SiCOH) with two methyl groups to three Si", "note": "It's over 3 bonds.", "r²SCAN+rVV10": 1.82, "r²SCAN": 1.96, "rev-vdW-DF2": 1.82, "PBE0-D3(BJ)": 1.97}], "agreement": {"margin": 0.1, "all methods": {"on_each_member's_sign": {"agree": 6, "disagree": 0}, "on_each_pair's_order": {"agree": 5, "disagree": 0, "too_close_to_tell": 10}}, "r²SCAN against r²SCAN+rVV10": {"on_each_member's_sign": {"agree": 6, "disagree": 0}, "on_each_pair's_order": {"agree": 5, "disagree": 0, "too_close_to_tell": 10}, "mean_difference": 0.183, "mean_absolute_difference_as_percent_of_the_mean_size": 10.0, "mean_absolute_difference_in_changes_between_members_as_percent_of_their_mean_size": 19.6}, "rev-vdW-DF2 against r²SCAN+rVV10": {"on_each_member's_sign": {"agree": 6, "disagree": 0}, "on_each_pair's_order": {"agree": 5, "disagree": 0, "too_close_to_tell": 10}, "mean_difference": 0.00833, "mean_absolute_difference_as_percent_of_the_mean_size": 1.0, "mean_absolute_difference_in_changes_between_members_as_percent_of_their_mean_size": 15.3}, "PBE0-D3(BJ) against r²SCAN+rVV10": {"on_each_member's_sign": {"agree": 6, "disagree": 0}, "on_each_pair's_order": {"agree": 6, "disagree": 0, "too_close_to_tell": 9}, "mean_difference": 0.145, "mean_absolute_difference_as_percent_of_the_mean_size": 7.9, "mean_absolute_difference_in_changes_between_members_as_percent_of_their_mean_size": 12.2}}}, {"quantity": "a typical barrier, in eV", "methods_and_checks": ["Plane-wave PAW DFT in VASP 6.6.1, at Γ, in periodic amorphous cells with no surface, which a learned potential quenched or annealed and DFT relaxed. The learned potential PET-MAD searched the bonds, and r²SCAN+rVV10 repeated a few. The other methods are single points at its structures. A molecule H–Y splits across a bond M–X, to give M–Y and X–H. It reacts, with no second one to help it, and energies have no zero-point term. A top is a path's highest saddle, and its barrier counts from the lowest minimum found before it, inside the film. A lowest value is among the few bonds that DFT repeated, and a typical one is a mean over about three near the potential's median. Energies over the free gas include the strain of making room in a cell of fixed volume, which a surface would spare, and which can outweigh the bonds' own energies in a dense film or for a large molecule. At a metal, Y usually ends among several cations, of which M is only one and needn't be the nearest, so a film's different bonds can give much the same products. In a silicate X may have no second Si, so that the reaction there cuts no bridge between two Si. These reactions missed our thin check against measurements: the lowest energies of reaction were about 1.1 eV (530%) too low, the measured ones lay between our lowest and typical ones, and one of three orders was wrong. In small molecules all four functionals put such tops about 0.2 eV (15%) under CCSD(T)'s, so their agreement doesn't bound the error. A typical value is also unsure by about 0.2 eV (11 to 27%), from the choice of bonds. In films with a metal, a harder search moved values by up to 0.4 eV (about half their size), and a large molecule's typical ones by far more."], "members": [{"member": "hydrogenated amorphous silicon carbide (SiC:H) with 42% H", "note": "It's over 3 bonds.", "r²SCAN+rVV10": 2.39, "r²SCAN": 2.41, "rev-vdW-DF2": 2.3, "PBE0-D3(BJ)": 2.46}, {"member": "hydrogenated amorphous silicon carbonitride (SiCN:H) with 39% H", "note": "It's over 3 bonds.", "r²SCAN+rVV10": 2.36, "r²SCAN": 2.37, "rev-vdW-DF2": 2.26, "PBE0-D3(BJ)": 2.45}, {"member": "organosilicate glass (SiCOH) with one methyl group to each Si", "note": "It's over 3 bonds.", "r²SCAN+rVV10": 2.12, "r²SCAN": 2.12, "rev-vdW-DF2": 2.02, "PBE0-D3(BJ)": 2.2}, {"member": "organosilicate glass (SiCOH) with one methyl group to three Si", "note": "It's over 3 bonds.", "r²SCAN+rVV10": 2.13, "r²SCAN": 2.16, "rev-vdW-DF2": 2.12, "PBE0-D3(BJ)": 2.23}, {"member": "organosilicate glass (SiCOH) with two methyl groups to three Si", "note": "It's over 3 bonds.", "r²SCAN+rVV10": 2.18, "r²SCAN": 2.2, "rev-vdW-DF2": 2.14, "PBE0-D3(BJ)": 2.27}, {"member": "porous organosilicate glass (SiCOH) with two methyl groups to three Si", "note": "It's over 3 bonds.", "r²SCAN+rVV10": 2.22, "r²SCAN": 2.21, "rev-vdW-DF2": 2.14, "PBE0-D3(BJ)": 2.29}], "agreement": {"margin": 0.1, "all methods": {"on_each_member's_sign": {"agree": 6, "disagree": 0}, "on_each_pair's_order": {"agree": 8, "disagree": 0, "too_close_to_tell": 7}}, "r²SCAN against r²SCAN+rVV10": {"on_each_member's_sign": {"agree": 6, "disagree": 0}, "on_each_pair's_order": {"agree": 8, "disagree": 0, "too_close_to_tell": 7}, "mean_difference": 0.0117, "mean_absolute_difference_as_percent_of_the_mean_size": 0.7, "mean_absolute_difference_in_changes_between_members_as_percent_of_their_mean_size": 13.0}, "rev-vdW-DF2 against r²SCAN+rVV10": {"on_each_member's_sign": {"agree": 6, "disagree": 0}, "on_each_pair's_order": {"agree": 8, "disagree": 0, "too_close_to_tell": 7}, "mean_difference": -0.07, "mean_absolute_difference_as_percent_of_the_mean_size": 3.1, "mean_absolute_difference_in_changes_between_members_as_percent_of_their_mean_size": 30.8}, "PBE0-D3(BJ) against r²SCAN+rVV10": {"on_each_member's_sign": {"agree": 6, "disagree": 0}, "on_each_pair's_order": {"agree": 8, "disagree": 0, "too_close_to_tell": 7}, "mean_difference": 0.0833, "mean_absolute_difference_as_percent_of_the_mean_size": 3.7, "mean_absolute_difference_in_changes_between_members_as_percent_of_their_mean_size": 10.6}}}, {"quantity": "a typical energy of reaction, in eV", "methods_and_checks": ["Plane-wave PAW DFT in VASP 6.6.1, at Γ, in periodic amorphous cells with no surface, which a learned potential quenched or annealed and DFT relaxed. The learned potential PET-MAD searched the bonds, and r²SCAN+rVV10 repeated a few. The other methods are single points at its structures. A molecule H–Y splits across a bond M–X, to give M–Y and X–H. It reacts, with no second one to help it, and energies have no zero-point term. A top is a path's highest saddle, and its barrier counts from the lowest minimum found before it, inside the film. A lowest value is among the few bonds that DFT repeated, and a typical one is a mean over about three near the potential's median. Energies over the free gas include the strain of making room in a cell of fixed volume, which a surface would spare, and which can outweigh the bonds' own energies in a dense film or for a large molecule. At a metal, Y usually ends among several cations, of which M is only one and needn't be the nearest, so a film's different bonds can give much the same products. In a silicate X may have no second Si, so that the reaction there cuts no bridge between two Si. These reactions missed our thin check against measurements: the lowest energies of reaction were about 1.1 eV (530%) too low, the measured ones lay between our lowest and typical ones, and one of three orders was wrong. In small molecules all four functionals put such tops about 0.2 eV (15%) under CCSD(T)'s, so their agreement doesn't bound the error. A typical value is also unsure by about 0.2 eV (11 to 27%), from the choice of bonds. In films with a metal, a harder search moved values by up to 0.4 eV (about half their size), and a large molecule's typical ones by far more."], "members": [{"member": "hydrogenated amorphous silicon carbide (SiC:H) with 42% H", "note": "It's over 3 bonds.", "r²SCAN+rVV10": -1.3, "r²SCAN": -1.4, "rev-vdW-DF2": -1.19, "PBE0-D3(BJ)": -1.14}, {"member": "hydrogenated amorphous silicon carbonitride (SiCN:H) with 39% H", "note": "It's over 3 bonds.", "r²SCAN+rVV10": -1.22, "r²SCAN": -1.31, "rev-vdW-DF2": -1.12, "PBE0-D3(BJ)": -1.09}, {"member": "organosilicate glass (SiCOH) with one methyl group to each Si", "note": "It's over 3 bonds.", "r²SCAN+rVV10": -1.2, "r²SCAN": -1.28, "rev-vdW-DF2": -1.1, "PBE0-D3(BJ)": -1.09}, {"member": "organosilicate glass (SiCOH) with one methyl group to three Si", "note": "It's over 3 bonds.", "r²SCAN+rVV10": -1.14, "r²SCAN": -1.21, "rev-vdW-DF2": -1.03, "PBE0-D3(BJ)": -1.01}, {"member": "organosilicate glass (SiCOH) with two methyl groups to three Si", "note": "It's over 3 bonds.", "r²SCAN+rVV10": -1.21, "r²SCAN": -1.28, "rev-vdW-DF2": -1.08, "PBE0-D3(BJ)": -1.08}, {"member": "porous organosilicate glass (SiCOH) with two methyl groups to three Si", "note": "It's over 3 bonds.", "r²SCAN+rVV10": -1.16, "r²SCAN": -1.21, "rev-vdW-DF2": -1.04, "PBE0-D3(BJ)": -1.03}], "agreement": {"margin": 0.1, "all methods": {"on_each_member's_sign": {"agree": 6, "disagree": 0}, "on_each_pair's_order": {"agree": 2, "disagree": 0, "too_close_to_tell": 13}}, "r²SCAN against r²SCAN+rVV10": {"on_each_member's_sign": {"agree": 6, "disagree": 0}, "on_each_pair's_order": {"agree": 2, "disagree": 0, "too_close_to_tell": 13}, "mean_difference": -0.0767, "mean_absolute_difference_as_percent_of_the_mean_size": 6.4, "mean_absolute_difference_in_changes_between_members_as_percent_of_their_mean_size": null}, "rev-vdW-DF2 against r²SCAN+rVV10": {"on_each_member's_sign": {"agree": 6, "disagree": 0}, "on_each_pair's_order": {"agree": 2, "disagree": 0, "too_close_to_tell": 13}, "mean_difference": 0.112, "mean_absolute_difference_as_percent_of_the_mean_size": 9.3, "mean_absolute_difference_in_changes_between_members_as_percent_of_their_mean_size": null}, "PBE0-D3(BJ) against r²SCAN+rVV10": {"on_each_member's_sign": {"agree": 6, "disagree": 0}, "on_each_pair's_order": {"agree": 2, "disagree": 0, "too_close_to_tell": 13}, "mean_difference": 0.132, "mean_absolute_difference_as_percent_of_the_mean_size": 10.9, "mean_absolute_difference_in_changes_between_members_as_percent_of_their_mean_size": null}}}]}